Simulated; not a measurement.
{"formula": "MoCrIr2", "space_group": "Pmm2", "property": "orbital make-up of the electronic states", "method": {"name": "r²SCAN, with Löwdin's projections of the states", "program": "our DFT code", "known_error": "In our tests on 61 crystals, our DFT code and VASP agreed within 0.05 eV on a centre and 1 point on a share nine times in ten, but another choice of orbitals often changes a share by 10 to 60% of itself, and typically moves a centre by 0.1 eV, or by 0.3 for an early metal's d and 0.7 for a metal's p."}, "notes": ["Our DFT code projects the states on free atoms' orbitals, made orthogonal by Löwdin's method, and our own script averages over energy, so counts and shares are approximate.", "A shell's centre is the mean energy of the middle 80% of its filled states, over all its element's atoms, and its marks are the means around their 10% and 90% points. Its count includes its share of the bonds, so a formally empty shell has one too.", "Energies are from the Fermi level, and states are counted down to −12 eV, or −17 for Mo 4d and Cr 3d. A shell may have gaps between its marks, so its centre is a mean and needn't be a level. Weight in a distant band can pull a mark far out, and the centre too.", "Densities of states are of both spins, and are converged to about 5%, except beside narrow peaks and in dips. Those at the Fermi level are averaged over about 0.1 eV, so beside a steep edge they take in its tail.", "The rest of the states lies in shells that aren't named, such as most elements' outer s, or in no orbital, as between the atoms. Most metals' empty p shells aren't projected on, so their neighbours' counts and shares take in part of that weight.", "These states are calculated without spin–orbit coupling, which would split Ir 5d.", "The remaining notes are on the crystal's structure and ground state.", "r²SCAN puts the magnetic metals Cr, Fe and Co too low in energy beside many of their compounds, so one that has been made can seem unstable, most of all where that element is among its competing phases.", "r²SCAN can give a metal moments that are too large, or that the real one lacks, and can choose the wrong order."], "values": {"filled_shells": {"Mo 4d": {"electrons_per_atom": 5.2, "centre_eV": -3.11, "lower_mark_eV": -6.0, "upper_mark_eV": -0.7}, "Cr 3d": {"electrons_per_atom": 5.0, "centre_eV": -2.32, "lower_mark_eV": -5.1, "upper_mark_eV": -0.8}, "Ir 5d": {"electrons_per_atom": 7.9, "centre_eV": -3.55, "lower_mark_eV": -5.8, "upper_mark_eV": -1.1}}, "states_at_the_fermi_level_per_eV_per_atom": 0.57, "mean_states_per_eV_per_atom_in_ranges_from_the_fermi_level": {"−1.5 to 0 eV": 1.0, "−0.3 to 0 eV": 0.59, "0 to 0.3 eV": 0.53, "0 to 1.5 eV": 0.8}, "shares_at_the_fermi_level_percent": {"Ir 5d": 34, "Mo 4d": 31, "Cr 3d": 21, "the rest": 13}, "states_at_the_fermi_level_per_eV_per_atom_of_its_element": {"Mo 4d": 0.72, "Cr 3d": 0.48, "Ir 5d": 0.39}}, "structure": {"cell": {"a": 2.743, "b": 4.382, "c": 4.727}, "sites": [["Mo", "1a", 0, 0, 0], ["Cr", "1b", 0, 0.5, 0.3492], ["Ir", "1c", 0.5, 0, 0.4838], ["Ir", "1d", 0.5, 0.5, 0.8415]], "relaxed_in": "r²SCAN", "starting_structure": "a calculated one from the Open Quantum Materials Database"}, "ground_state": {"method": "r²SCAN", "program": "our DFT code", "energy_above_hull_meV_per_atom": 5, "magnetic_order": "antiferromagnetic"}, "notes_on_the_results": {"notes": ["Within 1.5 eV of the Fermi level the density of states, per eV and atom and averaged over about 0.1 eV, is highest (1.54) at −1.10 eV. Within 1.5 eV of the Fermi level it is lowest (0.52) at +0.20 eV."]}, "run_times": {"this_property": ["Our DFT code, r²SCAN single point with density of states (8 atoms, 9×9×9 k-mesh, 16×16×16 k-mesh for the density of states, spin-polarised): 68 s on 16 vCPUs (AMD EPYC)."]}}